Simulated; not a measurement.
{"formula": "Rb6OTe2", "space_group": "P-3m1", "property": "lattice thermal conductivity", "of": {"temperature_K": 300}, "method": {"name": "the phonons' Boltzmann equation with three-phonon, four-phonon and isotope scattering, and wave-like tunnelling between branches, on forces from r²SCAN+rVV10", "program": "The DFT code, phono3py 4.13 and FourPhonon 1.3, with our own scripts for the force constants", "known_error": "In our test of r²SCAN near 300 K on 7 crystals with such strongly damped phonons, it was typically a factor of 1.4 from the measured value, and mostly too low."}, "notes": ["The crystal is taken as perfectly ordered, and any mixing of its elements on one kind of site, as in a solid solution, would usually lower the conductivity, and greatly if their masses differ widely.", "The conductivity is a mean over directions, for the perfect lattice as it is at 0 K, whether or not that survives to this temperature.", "The force constants were fitted to the forces in 100 randomly displaced supercells, with Born charges found by perturbation theory with r²SCAN.", "The strongest bonds set the cubic forces' share, which says little of a loosely held atom.", "The carriers' medians are weighted by the heat that each mode carries, and that of the free path needn't be the product of the other two. These medians follow whichever modes still carry the heat, so more scattering can raise them.", "Branches are counted from the lowest at each wavevector.", "The phonons' mesh has 1,053 wavevectors, and a listed mode's share of the heat is that of all its equivalent wavevectors together. The modes nearest Γ also stand for the longer waves that the mesh misses, so their shares, and those of the lowest frequencies, depend on the mesh. The four-phonon rates are sampled at random, so the lifetime and share of a mode that is scattered mostly that way can be far off.", "Tunnelling between branches is in the conductivity, and is left out of the shares of the heat and of the medians.", "Wavevectors q are in the reciprocal axes of the conventional cell.", "The values leave out spin–orbit coupling.", "The remaining notes are on the crystal's structure and ground state.", "The gap in r²SCAN+rVV10 is typically 20 to 30% too narrow, by our tests."], "caution": "Some of these results are doubtful; see the notes after them.", "structure": {"cell": {"a": 7.793, "c": 6.181}, "sites": [["Rb", "6i", 0.1718, 0.8282, 0.2268], ["O", "1a", 0, 0, 0], ["Te", "2d", "1/3", "2/3", 0.7383]], "relaxed_in": "r²SCAN+rVV10", "starting_structure": "a calculated one from the Alexandria database"}, "values": {"conductivity_W_per_m_K": 0.64, "conductivity_by_axis_W_per_m_K": {"a": 0.66, "b": 0.66, "c": 0.59}, "isotopically_pure_conductivity_W_per_m_K": 0.64, "conductivity_in_100_nm_grains_W_per_m_K": 0.55, "conductivity_by_axis_within_one_100_nm_grain_W_per_m_K": {"a": 0.58, "b": 0.58, "c": 0.48}, "frequency_below_which_heat_is_carried_in_100_nm_grains_cm-1": {"50%": 34, "90%": 82}, "percent_of_heat_by_the_lowest_three_branches_in_100_nm_grains": 56, "lattice_thermal_diffusivity_mm2_per_s": 0.57, "isochoric_heat_capacity_MJ_per_m3_K": 1.12, "heat_carriers": {"median_free_path_nm": 7.7, "median_speed_km_per_s": 1.5, "median_lifetime_ps": 5.0, "percent_of_heat_capacity_that_carries_half_the_heat": 1.8}, "frequency_below_which_heat_is_carried_cm-1": {"50%": 30, "90%": 76}, "percent_of_heat_by_frequency_cm-1": {"0 to 10": 10, "10 to 20": 24, "20 to 30": 16, "30 to 40": 15, "40 to 50": 10, "50 to 60": 6, "60 to 70": 7, "70 to 80": 3, "80 to 90": 3, "90 to 100": 2, "over 100": 4}, "percent_of_heat_by_branch": {"1": 24, "2": 22, "3": 17, "4": 9, "5": 2, "6": 2, "7 to 27": 24}, "modes_that_carry_the_most_heat": [{"branch": 1, "at": "q = (1/9, 0, 0)", "equivalent_wavevectors": 6, "frequency_cm-1": 9, "speed_km_per_s": 1.6, "lifetime_ps": 57, "percent_of_heat": 3.8}, {"branch": 3, "at": "q = (1/9, 0, 0)", "equivalent_wavevectors": 6, "frequency_cm-1": 16, "speed_km_per_s": 2.8, "lifetime_ps": 15, "percent_of_heat": 3.1}, {"branch": 3, "at": "q = (1/9, 0, 1/13)", "equivalent_wavevectors": 6, "frequency_cm-1": 19, "speed_km_per_s": 2.7, "lifetime_ps": 16, "percent_of_heat": 2.6}, {"branch": 3, "at": "q = (0, 0, 1/13)", "equivalent_wavevectors": 2, "frequency_cm-1": 11, "speed_km_per_s": 2.7, "lifetime_ps": 48, "percent_of_heat": 2.4}, {"branch": 3, "at": "q = (0, 1/9, 1/13)", "equivalent_wavevectors": 6, "frequency_cm-1": 19, "speed_km_per_s": 2.7, "lifetime_ps": 13, "percent_of_heat": 2.0}, {"branch": 2, "at": "q = (1/9, 0, 0)", "equivalent_wavevectors": 6, "frequency_cm-1": 9, "speed_km_per_s": 1.7, "lifetime_ps": 26, "percent_of_heat": 2.0}, {"branch": 2, "at": "q = (0, 0, 1/13)", "equivalent_wavevectors": 2, "frequency_cm-1": 7, "speed_km_per_s": 1.6, "lifetime_ps": 110, "percent_of_heat": 1.9}, {"branch": 1, "at": "q = (0, 0, 1/13)", "equivalent_wavevectors": 2, "frequency_cm-1": 7, "speed_km_per_s": 1.6, "lifetime_ps": 110, "percent_of_heat": 1.9}], "heat_capacity_weighted_anharmonic_linewidth_percent_of_frequency": 4.4, "cubic_forces_at_classical_thermal_displacements_percent_of_harmonic": 25, "four_phonon_percent_of_heat_carrying_phonons_scattering": 19, "tunnelling_percent_of_conductivity": 17}, "ground_state": {"method": "r²SCAN+rVV10", "program": "dft", "energy_above_hull_meV_per_atom": 0, "magnetic_order": "none"}, "notes_on_the_results": {"notes": ["The conductivity would be 24% higher without four-phonon scattering, and unchanged in the relaxation-time approximation.", "Our own correction for the longest sound waves, which phono3py's mesh samples poorly, gives 8% of the conductivity.", "The grains' walls are taken to scatter every phonon. The conductivity in grains includes 0.11 W/(m K) of tunnelling, which was calculated again with the walls' scattering added to the modes' widths. The values by axis within one grain include tunnelling.", "Tunnelling isn't calculated again for the mean values without four-phonon scattering and with one isotope of each element, but is held at 0.11 W/(m K).", "By the fitted force constants, the lowest optical mode at Γ is 31 cm⁻¹, moving the atoms mostly perpendicular to c, with 100% of its kinetic energy on Rb; and the lowest mode of the waves that double the cell, at A, is 31 cm⁻¹, moving the atoms mostly perpendicular to c, with 74% of its kinetic energy on Rb and 24% on Te. Under 40 cm⁻¹ the fit can be off by tens of cm⁻¹, and can hide a weak instability. A mode can be low because its atoms are heavy, so these shares needn't show which atom is held most loosely.", "At 300 K its phonons are strongly damped. Heat then also shifts their frequencies, which is left out, and can change the value by a third or more.", "A separate calculation of its harmonic spectrum, by frozen waves, found no imaginary mode at its own wavevectors."]}, "run_times": {"this_property": ["Drawing of randomly displaced supercells: 1 s on 4 vCPUs (AMD EPYC).", "r²SCAN+rVV10 single point, 104 runs: from 6 s (27 atoms, 2×2×2 k-mesh) to 35 s (45 atoms, 9 k-points) on 16 vCPUs, summing to 27 min.", "r²SCAN DFPT permittivity and Born charges with their ground state (9 atoms, 60 k-points, further k-points of its own for the field's response): 14 s on 16 vCPUs (AMD EPYC).", "phono3py and FourPhonon, phonon Boltzmann transport with three-phonon scattering and randomly sampled four-phonon processes, after a fit of force constants to given forces (9 atoms, 1,053 three-phonon q-points): 3.6 min on 16 vCPUs (AMD EPYC).", "Together these used 8.2 vCPU-hours."]}}